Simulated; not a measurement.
{"formula": "TiSnSe2", "space_group": "P6_3/mmc", "property": "magnetic ground state among collinear orders", "method": {"name": "r²SCAN", "program": "dft", "known_error": "On metals with no moment on V to Ni or in an f shell in our tests, it told rightly whether a magnet has a net moment or is an antiferromagnet in 4 of 7, gave moments to 7 of 18 that have no magnetic order, and made weak magnets' moments several times too large. Its competing phases and elements may have used any of our builds. Put on one zero, their energies agreed within 0.13 meV per atom in nine of ten, but about one magnetic run in fifty ended in another state."}, "notes": ["The moments are spins alone, and a site's is that within a sphere whose radius is about 0.4 of its atom's shortest bond.", "The values with spin–orbit coupling rest on a further run, with no atom moved and the spins started along c. All the others leave it out.", "The polarisation is averaged over about 0.1 eV.", "Without a U, r²SCAN can turn an insulating sulfide or selenide with moments into a metal, as r²SCAN did GaV₄S₈ in our tests, though most such metals had no gap in HSE06 either.", "r²SCAN can give a metal moments that are too large, or that the real one lacks, and can choose the wrong order."], "caution": "Some of these results are doubtful; see the notes after them.", "structure": {"cell": {"a": 3.501, "c": 18.027}, "sites": [["Ti", "2c", "1/3", "2/3", 0.25], ["Sn", "2a", 0, 0, 0], ["Se", "4e", 0, 0, 0.1623]], "relaxed_in": "r²SCAN", "starting_structure": "a calculated one from the Alexandria database"}, "values": {"magnetic_order": "ferromagnetic", "kind_of_order_is_decided_in_this_method": false, "net_moment_μB_per_formula_unit": 0.69, "magnetisation_T": 0.084, "site_moments_μB": {"Ti": 0.54, "Se": -0.03}, "spin_polarisation_at_fermi_level_percent": 65, "with_spin_orbit": {"sizes_of_spin_moments_μB": {"Ti": 0.54}, "net_spin_moment_μB_per_formula_unit": 0.71}, "without_it_on_the_same_k_points": {"sizes_of_spin_moments_μB": {"Ti": 0.54}, "net_spin_moment_μB_per_formula_unit": 0.7}, "list_of_orders": [{"order": "spins opposed in none of the Ti–Ti pairs at 3.50 Å and half at 9.24 Å", "energy_meV_per_magnetic_atom": -2.7}, {"order": "spins opposed in none of the Ti–Ti pairs at 3.50 Å and all at 9.24 Å", "energy_meV_per_magnetic_atom": -0.6}, {"order": "parallel spins", "energy_meV_per_magnetic_atom": 0}, {"order": "spins opposed in 1/3 of the Ti–Ti pairs at 3.50 Å and 1/6 at 9.24 Å (0.4 μB on Ti)", "energy_meV_per_magnetic_atom": 31}]}, "ground_state": {"method": "r²SCAN", "program": "dft", "energy_above_hull_meV_per_atom": 85}, "notes_on_the_results": {"notes": ["By their coarse meshes of k-points, the list's energies can be several meV off.", "The magnetic order is undecided, since the lowest states are too close to rank with confidence. One of them has opposed spins and no net moment, and the values are for another.", "This is the lowest state found from nine collinear starts. The list's distances and energies, per Ti, are from rougher runs with fewer k-points, on the structure relaxed from parallel spins. With the full k-points, and relaxed only where that promised a gain, the best other state lies 1.3 meV per Ti higher. The list leaves out further states, from +50 up."]}}